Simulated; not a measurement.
{"formula": "Mn3PtTe8", "space_group": "R-3m", "property": "orbital make-up of the electronic states", "method": {"name": "r²SCAN+rVV10, with Löwdin's projections of the states", "program": "our DFT code", "known_error": "In our tests on 61 crystals, our DFT code and VASP agreed within 0.05 eV on a centre and 1 point on a share nine times in ten, but another choice of orbitals often changes a share by 10 to 60% of itself, and typically moves a centre by 0.1 eV, or by 0.3 for an early metal's d and 0.7 for a metal's p."}, "notes": ["Our DFT code projects the states on free atoms' orbitals, made orthogonal by Löwdin's method, and our own script averages over energy, so counts and shares are approximate.", "A shell's centre is the mean energy of the middle 80% of its filled states, over all its element's atoms, and its marks are the means around their 10% and 90% points. Its count includes its share of the bonds, so a formally empty shell has one too.", "Energies are from the Fermi level, and states are counted down to −12 eV, or −17 for Te 5s and Te 5p. A shell may have gaps between its marks, so its centre is a mean and needn't be a level. Weight in a distant band can pull a mark far out, and the centre too.", "Densities of states are of both spins, and are converged to about 5%, except beside narrow peaks and in dips. Those at the Fermi level are averaged over about 0.1 eV, so beside a steep edge they take in its tail.", "The rest of the states lies in shells that aren't named, such as most elements' outer s, or in no orbital, as between the atoms. Most metals' empty p shells aren't projected on, so their neighbours' counts and shares take in part of that weight.", "These states are calculated without spin–orbit coupling, which would split Pt 5d and Te 5p.", "The remaining notes are on the crystal's structure and ground state.", "r²SCAN+rVV10 can give a metal moments that are too large, or that the real one lacks, and can choose the wrong order."], "values": {"filled_shells": {"Mn 3d": {"electrons_per_atom": 5.5, "centre_eV": -3.45, "lower_mark_eV": -4.7, "upper_mark_eV": -1.8}, "Pt 5d": {"electrons_per_atom": 8.9, "centre_eV": -4.23, "lower_mark_eV": -5.8, "upper_mark_eV": -2.1}, "Te 5s": {"electrons_per_atom": 1.9, "centre_eV": -11.44, "lower_mark_eV": -12.4, "upper_mark_eV": -7.8}, "Te 5p": {"electrons_per_atom": 4.3, "centre_eV": -2.99, "lower_mark_eV": -5.3, "upper_mark_eV": -0.9}}, "states_at_the_fermi_level_per_eV_per_atom": 0.4, "mean_states_per_eV_per_atom_in_ranges_from_the_fermi_level": {"−1.5 to 0 eV": 0.49, "−0.3 to 0 eV": 0.37, "0 to 0.3 eV": 0.42, "0 to 1.5 eV": 0.63}, "shares_at_the_fermi_level_percent": {"Te 5p": 77, "Mn 3d": 14, "Pt 5d": 3, "Te 5s": 1, "the rest": 4}, "states_at_the_fermi_level_per_eV_per_atom_of_its_element": {"Mn 3d": 0.23, "Pt 5d": 0.15, "Te 5s": 0.009, "Te 5p": 0.46}}, "structure": {"cell": {"a": 7.774, "c": 18.574}, "sites": [["Mn", "9d", 0.5, 0, 0.5], ["Pt", "3b", 0, 0, 0.5], ["Te", "6c", 0, 0, 0.2487], ["Te", "18h", 0.168, 0.832, 0.0856]], "relaxed_in": "r²SCAN+rVV10", "starting_structure": "a calculated one from the Alexandria database"}, "ground_state": {"method": "r²SCAN+rVV10", "program": "our DFT code", "energy_above_hull_meV_per_atom": 36, "magnetic_order": "ferromagnetic"}, "notes_on_the_results": {"notes": ["Within 1.5 eV of the Fermi level the density of states, per eV and atom and averaged over about 0.1 eV, is highest (0.96) at the upper end of that range. Within 1.5 eV of the Fermi level it is lowest (0.36) at −0.30 eV."]}, "run_times": {"this_property": ["Our DFT code, r²SCAN+rVV10 single point with density of states (12 atoms, 6×6×6 k-mesh, 11×11×11 k-mesh for the density of states, spin-polarised): 90 s on 16 vCPUs (AMD EPYC)."]}}